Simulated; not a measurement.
{"formula": "Al2Se3", "space_group": "Cc", "property": "point defect", "of": {"defect": "Se on Al's site", "site": ["Al", "4a", 0, 0.0657, 0]}, "method": {"name": "r²SCAN supercell at one k-point, searched from several starting structures in PBEsol, corrected for its size, and set against HSE06's band edges", "program": "VASP 6.6.1, with our DFT code for the band edges and the permittivity, and pydefect 0.10.1 for the correction", "known_error": "This sort of defect wasn't checked systematically, but donors' levels deeper than 0.1 eV were 0.4 eV from measured ones on average, and anion vacancies' 0.6 eV, and localised holes were up to 0.8 eV too deep; formation energies were 0.5 eV off for Schottky and Frenkel pairs, nearly all in halides, and a like calculation of neutral oxygen vacancies was 0.8 eV off."}, "notes": ["The remaining notes are on the crystal's structure and ground state.", "The gap in r²SCAN is typically 20 to 30% too narrow, by our tests."], "caution": "Some of these results are doubtful; see the notes after them.", "structure": {"cell": {"a": 11.824, "b": 6.78, "c": 7.392, "beta": 121.09}, "sites": [["Al", "4a", 0, 0.0657, 0], ["Al", "4a", 0.1589, 0.4035, 0.4879], ["Se", "4a", 0.0292, 0.4139, 0.1035], ["Se", "4a", 0.2021, 0.0889, 0.6288], ["Se", "4a", 0.3628, 0.4112, 0.1152]], "relaxed_in": "r²SCAN", "starting_structure": "a measured one from the Crystallography Open Database"}, "values": {"host_band_gap_eV": 2.89, "stable_charges": [0, -1, -3], "further_charges_may_be_stable": true, "transition_levels": [{"charges": "0/-1", "above_valence_band_eV": 0.89, "below_conduction_band_eV": 2.0, "kind": "hole localised at the defect"}, {"charges": "-1/-3", "above_valence_band_eV": 1.89, "below_conduction_band_eV": 1.0}], "formation_energy_with_fermi_level_at_valence_band_top_eV": {"0": 1.42, "-1": 2.31, "-2": 4.3, "-3": 6.09}, "formation_energy_with_fermi_level_in_mid_gap_eV": 0.86, "growth_for_these_energies": {"favours_the_defect": "most", "chemical_potentials_from_elements_at_0_K_eV": {"Se": 0.0, "Al": -2.51}, "in_equilibrium_with": ["elemental Se"]}, "opposite_growth": {"chemical_potentials_from_elements_at_0_K_eV": {"Se": -1.55, "Al": -0.19}, "in_equilibrium_with": ["solid Al₇Se₁₀ (structure by analogy)"], "adds_to_formation_energy_eV": 3.88}, "unpaired_electrons": {"0": 1, "-1": 0, "-3": 0}, "capture_of_a_carrier": {"charge_before": -3, "captures": "hole", "zero_phonon_line_eV": 1.79, "relaxation_energy_eV": 0.34, "mean_phonon_energy_meV": 29, "huang_rhys_factor": 11.8, "classical_barrier_to_nonradiative_capture_eV": 1.54, "emission_peak_if_radiative_eV": 1.45, "emission_width_at_300_K_eV": 0.33}}, "ground_state": {"method": "r²SCAN", "program": "our DFT code", "energy_above_hull_meV_per_atom": 0, "magnetic_order": "none"}, "notes_on_the_results": {"notes": ["Charges from +3 to −3 were calculated, in a supercell of 50 atoms whose images lie 10.2 Å apart. There, at one mean-value k-point, away from Γ, VASP relaxed 27 defect structures with PBEsol, and then, with r²SCAN, the best at each charge that the defect held. A relaxation stops, often at its first step in the second functional, once it is predicted to gain under 4 meV more in the first or 8 meV in the second, and that gain is counted. One that runs out of steps may have up to 50 meV left. The size correction (after Kumagai and Oba) uses a static permittivity of 7.2 to 10.3 by axis. Of two sites it is on the one that is lowest at a charge of +3, by 0.04 eV in PBEsol. Its other charges were started only there, and on another site its levels may differ.", "Aligned by the mean electrostatic potential, HSE06's valence-band top lies 0.35 eV below r²SCAN's, and its conduction-band bottom 0.03 eV above r²SCAN's, whose gap is 2.51 eV with the supercell's settings. Unless it is said below, a deep level stays put while those edges move, so its depth changes by that edge's shift.", "At the level (0/−1) the hole is localised on a pair of Se that were 3.52 Å apart. Its energy is taken from the orbital that it empties, in the distorted cell with that orbital filled, since r²SCAN would spread it out, and moves with the valence-band top from r²SCAN to HSE06. The level (−1/−3) takes more than one electron at once (negative U), and there the charge −2 lies 0.11 eV higher. It isn't known whether the defect can turn positive, since no starting structure put a second hole into the first one's distortion.", "At a charge of −1, it has 3 Se at 2.34 to 2.75 Å, where Al had 4 Se at 2.32 to 2.45 Å (of which 1 Se is now 3.52 Å away), and lies 0.9 Å off the site. At a charge of −3, it has 1 Se at 2.40 Å and 2 Al at 2.44 to 2.73 Å, where Al had 4 Se at 2.32 to 2.45 Å (of which 3 Se are now 2.95 to 3.58 Å away), and lies 1.3 Å off the site, and one Se atom has moved 0.9 Å away from the defect's site. At a charge of 0 the defect has the localised hole. It is shared by two Se, which close from 3.52 to 3.12 Å and hold 39% and 37% of its orbital.", "At a charge of −3 the defect can capture a hole from the valence-band top, which frees 1.79 eV. The atoms then move, by 3.3 amu^½ Å in mass-weighted distance, and give 0.34 eV to phonons, so the emission peaks at 1.45 eV. Of that relaxation, 0.11 eV is the correction for the cell's size, mostly for the ions' polarisation beyond it. The motion and its forces are only those within the cell. By the forces that set off that motion, the phonons' mean energy is 29 meV, and so the Huang–Rhys factor is 12. That makes the band 0.23 eV wide at half its height in the cold, and 0.33 eV at 300 K. The two states' parabolas cross 1.5 eV up, which is the classical barrier to capture without light. Any error in HSE06's gap passes into these energies. This capture is at the level (−2/−3), 1.79 eV above the valence-band top and 1.11 eV below the conduction-band bottom. That isn't among the levels above, since the state at a charge of −2 misses being stable by 0.11 eV where it comes nearest. In that state, with one unpaired electron and 72% of the atoms' spin on three Se, it has 1 Se at 2.33 Å and 2 Al at 2.71 to 2.80 Å, where Al had 4 Se at 2.32 to 2.45 Å (of which 3 Se are now 2.99 to 3.54 Å away), and lies 1.1 Å off the site, and one Se atom has moved 0.9 Å away from the defect's site. Stiff modes rule the phonons' mean energy, so the Huang–Rhys factor is a lower bound. In our tests in GaN, this method's emission peaks were 0.15 to 0.9 eV too low.", "At a charge of +1, r²SCAN's own state would be stable. It is left out, since this method can't put a further hole's energy on the same footing as the trapped first one's, so the defect may well turn positive.", "These further numbers aren't settled. A state at a charge of +1 isn't counted, since this method can't put a further, loosely held hole on the same footing as the trapped first one. If it is counted, then by r²SCAN's own states, at +1, 0, −1, −2 and −3, without the trapped one, (+1/0) lies 0.39 eV above the valence-band top.", "A separate search, for the crystal's doping limits, found this defect lower, with a formation energy at the valence-band top of 1.17 eV at a charge of +1, though perhaps on another site. So a stable charge or a level may be missing or wrong here.", "With the Fermi level less than 0.86 eV below the conduction-band bottom its energy is below zero, so it would form until it had pushed the Fermi level back.", "The size correction reaches 1.7 eV, so the energy at a charge of −3 is less sure. Only the nearest neighbours are listed, so longer bonds may be left out. HSE06 often makes so wide a gap too narrow, by a few tenths of an eV or, in the widest, by over 2 eV, so levels may lie further from one edge or both than is given, and one just inside the true gap may be missed. The edges' error also passes into the formation energies of charged states, and of those with a shallow or localised carrier."]}, "run_times": {"this_property": ["Our DFT code, r²SCAN single point (10 atoms, 36 k-points): 8 s on 4 vCPUs (AMD EPYC).", "Our DFT code, HSE06 single point with band energies (10 atoms, 36 k-points, bands at 5 k-points): 94 s on 16 vCPUs (AMD EPYC).", "Our DFT code, r²SCAN single point with band energies (10 atoms, 75 k-points, bands at 4 k-points): 13 s on 4 vCPUs (AMD EPYC).", "Our DFT code, r²SCAN DFPT Γ-point phonons, permittivity and Born charges with their ground state (10 atoms, 60 k-points, further k-points of its own for the field's response): 46 s on 16 vCPUs (AMD EPYC).", "pydefect, finite-size charge corrections, 38 runs: 2 to 3 s each on 4 vCPUs (AMD EPYC), summing to 85 s.", "Its runs, timed or not, include those on the perfect crystal, and any on an element, but not those behind its hull of competing phases."]}}